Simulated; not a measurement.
{"formula": "FeRhIr4", "space_group": "Pmmm", "property": "Mössbauer parameters", "of": {"nucleus": "193Ir"}, "method": {"name": "r²SCAN", "program": "dft", "known_error": "These runs use the DFT code's usual PAW data, as the ground state did."}, "notes": ["The hyperfine field rests on the calculated magnetic order, leaves out its orbital and dipolar parts, which can be as large, and isn't given as a value. It has hardly been tested at this nucleus, and may be several times off.", "Spin–orbit coupling is left out, which can move the gradients at and beside Ir. In our tests it moved some heavy elements' by next to nothing, and Bi's in Bi₂Se₃ by over half.", "The gradients are those of the magnetic state, whose order, uneven filling of the orbitals or slight distortion can give a site a gradient or an asymmetry that the structure's symmetry forbids.", "The remaining notes are on the crystal's structure and ground state.", "r²SCAN puts the magnetic metals Cr, Fe and Co too low in energy beside many of their compounds, so one that has been made can seem unstable, most of all where that element is among its competing phases.", "r²SCAN can give a metal moments that are too large, or that the real one lacks, and can choose the wrong order."], "structure": {"cell": {"a": 2.707, "b": 3.791, "c": 8.069}, "sites": [["Fe", "1a", 0, 0, 0], ["Rh", "1h", 0.5, 0.5, 0.5], ["Ir", "2q", 0, 0, 0.3287], ["Ir", "2t", 0.5, 0.5, 0.1628]], "relaxed_in": "r²SCAN", "starting_structure": "a calculated one from the Alexandria database"}, "values": {"sites": {"Ir1": {"isomer_shift_mm_per_s": 0.35, "quadrupole_splitting_mm_per_s": 0.19, "Vzz_1e21_V_per_m2": 1.18, "asymmetry": 0.65, "Vzz_axis": "along b", "contact_hyperfine_field_T": null}, "Ir2": {"isomer_shift_mm_per_s": 0.44, "quadrupole_splitting_mm_per_s": -0.72, "Vzz_1e21_V_per_m2": -4.31, "asymmetry": 0.72, "Vzz_axis": "along a (towards a neighbouring Ir)", "contact_hyperfine_field_T": null}}, "mean_isomer_shift_mm_per_s": 0.4}, "ground_state": {"method": "r²SCAN", "program": "dft", "energy_above_hull_meV_per_atom": 47, "magnetic_order": "ferromagnetic"}, "notes_on_the_results": {"notes": ["The parameters are for atoms at rest. Velocities are for the γ ray of 73 keV. The splitting has the sign of eQVzz, for the ground level's tabulated quadrupole moment Q of +751 mb (Stone, IAEA, INDC(NDS)-0833, 2021). A site's number counts its element's sites in the structure's order.", "At Ir1 the calculation gives a contact hyperfine field of −19.6 T, counted as positive along the crystal's net spin moment.", "At Ir2 the calculation gives a contact hyperfine field of −42.6 T, counted as positive along the crystal's net spin moment.", "By Löwdin's projections in the DFT code, Ir1's d orbitals hold 7.86 electrons, and dxy + dx²−y² − (dxz + dyz)/2 − dz² is +0.02, with z along the axis of Vzz; Ir2's d orbitals hold 7.92 electrons, and dxy + dx²−y² − (dxz + dyz)/2 − dz² is −0.01, with z along the axis of Vzz. These counts move charge from anions to cations, so they compare only between sites with like neighbours, and to about 0.03 electron. A positive imbalance makes Vzz more positive, but uneven p orbitals, which aren't counted, often outweigh it.", "The isomer shift is against Ir metal, from the density at the nucleus by a straight line that is fitted to the measured shifts of 7 sites. So few sites make the known error itself unsure, and five of them are complex ions, which we calculated in salts of our own choice."]}, "run_times": {"this_property": ["r²SCAN single point with electric field gradients (6 atoms, 4,410 k-points, spin-polarised): 56 s on 16 vCPUs (Intel Xeon).", "r²SCAN single point with electric field gradients on a coarser k-mesh as a check (6 atoms, 2,244 k-points, spin-polarised): 71 s on 4 vCPUs (Intel Xeon).", "r²SCAN single point (6 atoms, 1,120 k-points, spin-polarised): 95 s on 4 vCPUs (AMD EPYC).", "Together these used 26 vCPU-minutes."]}}